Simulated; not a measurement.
{"formula": "ZnMnF4", "space_group": "Pnc2", "property": "magnetic ground state among collinear orders", "method": {"name": "r²SCAN+U (U = 1.7 eV on Mn)", "program": "dft", "known_error": "On oxides and halides with a U in our tests, it told rightly whether a magnet has a net moment or is an antiferromagnet in 158 of 184, missed measured ordered moments by 0.3 μB on average, and gave an order to 10 of 11 that really have none. Its competing phases and elements may have used any of our builds. Put on one zero, their energies agreed within 0.13 meV per atom in nine of ten, but about one magnetic run in fifty ended in another state."}, "notes": ["The moments are spins alone, and a site's is that within a sphere whose radius is about 0.4 of its atom's shortest bond.", "In our tests on five chlorides and bromides, the gap in r²SCAN with a U was up to 1.5 eV too narrow. We have tested no fluoride, whose gap may be several eV too narrow."], "caution": "Some of these results are doubtful; see the notes after them.", "values": {"magnetic_order": "antiferromagnetic", "kind_of_order_is_decided_in_this_method": true, "net_moment_μB_per_formula_unit": 0.0, "site_moments_μB": {"Mn": [4.22, -4.22]}, "list_of_orders": [{"order": "the ground state's order (spins opposed in all of the Mn–Mn pairs at 3.75 Å, none at 5.26 Å and none at 5.73 Å)", "energy_meV_per_magnetic_atom": -8.2}, {"order": "spins opposed in all of the Mn–Mn pairs at 3.75 Å, all at 5.26 Å and none at 5.73 Å", "energy_meV_per_magnetic_atom": -8.1}, {"order": "spins opposed in half of the Mn–Mn pairs at 3.75 Å, none at 5.26 Å and all at 5.73 Å", "energy_meV_per_magnetic_atom": -4.2}, {"order": "spins opposed in half of the Mn–Mn pairs at 3.75 Å, all at 5.26 Å and all at 5.73 Å", "energy_meV_per_magnetic_atom": -4.2}, {"order": "parallel spins", "energy_meV_per_magnetic_atom": 0}]}, "structure": {"cell": {"a": 5.258, "b": 4.83, "c": 5.726}, "sites": [["Zn", "2a", 0, 0, 0], ["Mn", "2b", 0.5, 0, 0.3369], ["F", "4c", 0.1631, 0.2385, 0.2721], ["F", "4c", 0.3202, 0.7184, 0.5535]], "relaxed_in": "r²SCAN+U (U = 1.7 eV on Mn)", "starting_structure": "a calculated one from the Alexandria database"}, "ground_state": {"method": "r²SCAN+U", "program": "dft", "energy_above_hull_meV_per_atom": 5}, "notes_on_the_results": {"notes": ["By their coarse meshes of k-points, the list's energies can be several meV off.", "Spins are opposed in all of the Mn–Mn pairs at 3.75 Å and in none at 4.83 Å. The spins form alternating (001) layers, 2.9 Å apart.", "This is the lowest state found from ten collinear starts. The list's distances and energies, per Mn, are from rougher runs with fewer k-points, on the structure relaxed from parallel spins. With the full k-points, and relaxed only where that promised a gain, this state lies 8.2 meV per Mn below parallel spins. Relaxing this order promised next to no gain, so its structure is the one to which the parallel start relaxed. The list leaves out further states, from −4.2 up."]}}